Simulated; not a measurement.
{"formula": "RbMnBr3", "space_group": "P6_3cm", "property": "band gap and magnetic moments under pressure", "method": {"name": "r²SCAN+U+rVV10 (U = 1.7 eV on Mn), from cells of slightly less and more volume with the shape and atoms relaxed, at 0 K", "program": "dft", "known_error": "In our tests of r²SCAN on nine mostly stiff crystals without moments, the gap's dE/d ln V was on average 1.0 eV from the measured one and its dE/dP 7 meV per GPa, though a soft crystal's error per GPa can be many times that, and those tests say nothing of a magnet's slopes."}, "notes": ["The remaining notes are on the crystal's structure and ground state.", "In our tests on five chlorides and bromides, the gap in r²SCAN with a U was up to 1.5 eV too narrow.", "r²SCAN+U+rVV10 can choose the wrong magnetic order, or give one to a crystal that really has none."], "caution": "Some of these results are doubtful; see the notes after them.", "values": {"gap_slope_with_pressure_meV_per_GPa": null, "gap_slope_with_log_volume_eV": null, "least_direct_gap_slope_with_log_volume_eV": null, "log_moment_slope_with_log_volume": 0.06, "hydrostatic_bulk_modulus_GPa": 19.1}, "structure": {"cell": {"a": 12.806, "c": 6.483}, "sites": [["Rb", "6c", 0.3354, 0, 0], ["Mn", "2a", 0, 0, 0.1787], ["Mn", "4b", "1/3", "2/3", 0.2949], ["Br", "6c", 0.1668, 0, 0.4264], ["Br", "12d", 0.1673, 0.499, 0.5464]], "relaxed_in": "r²SCAN+U+rVV10 (U = 1.7 eV on Mn)", "starting_structure": "a calculated one from the Open Quantum Materials Database"}, "ground_state": {"method": "r²SCAN+U+rVV10", "program": "dft", "energy_above_hull_meV_per_atom": 0, "band_gap_eV": 4.1, "magnetic_order": "antiferromagnetic"}, "notes_on_the_results": {"notes": ["With 2% less and more volume (steps of 0.02 in ln V), and the shape and atoms relaxed, in the same magnetic order, the pressure changes by +0.41 and −0.36 GPa, which is a bulk modulus of 19.1 GPa. Each 1% of volume changes a by 0.33% and c by 0.34%.", "The r²SCAN+U+rVV10 gap changes by −27 meV when squeezed and by +13 meV when stretched. Those make no single slope. The squeezed side alone gives a dE/d ln V of 1.37 eV and the stretched side 0.66, and neither counts as a result.", "The least direct gap changes by −27 meV when squeezed and by +13 meV when stretched. Those make no single slope. The squeezed side alone gives a dE/d ln V of 1.37 eV and the stretched side 0.66, and neither counts as a result.", "The integral of the spin density's size, which is 0.97 μB per atom, changes by −0.12% when squeezed and by +0.11% when stretched, so d ln m/d ln V is 0.06."]}, "run_times": {"this_property": ["r²SCAN+U+rVV10 relaxation in a fixed cell, 5 runs (30 atoms, 54 k-points, spin-polarised): from 72 s (2 steps) to 5.8 min (4 steps) on 16 vCPUs (Intel Xeon), summing to 16 min.", "r²SCAN+U+rVV10 single point with band energies, 3 runs (30 atoms, 54 k-points, bands at 26 k-points, spin-polarised): 1.7 to 2.2 min each on 16 vCPUs (Intel Xeon), summing to 6.0 min.", "Together these used 5.7 vCPU-hours."]}}